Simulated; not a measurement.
{"formula": "Sr5Ge2Bi2", "space_group": "Cmce", "property": "electric field gradients and quadrupole couplings", "method": {"name": "r²SCAN+rVV10", "program": "dft", "known_error": "In our tests on 74 crystals, none a known magnet or with a U, 83 quadrupole couplings lay typically 10% from the measured ones, but small ones can be far off, and in four salts with nearly degenerate d orbitals Fe's Mössbauer splittings were mostly 1.6 to 3 times too large."}, "notes": ["The gradients are for atoms at rest. Vzz is the tensor's principal value of largest size. A coupling is the size of eQVzz/h, for the isotope's tabulated quadrupole moment Q (Stone, IAEA, INDC(NDS)-0833, 2021, and for Bi arXiv:2503.19488). A site's number counts its element's sites in the structure's order. The gradients are calculated with harder PAW data than usual, which can change the gradients at elements other than Bi by about a tenth.", "Spin–orbit coupling is left out, which can move the gradients at and beside Bi. In our tests it moved some heavy elements' by next to nothing, and Bi's in Bi₂Se₃ by over half.", "The gradients are those of the magnetic state, whose order, uneven filling of the orbitals or slight distortion can give a site a gradient or an asymmetry that the structure's symmetry forbids. Where it makes a site's atoms differ, the largest is given. An NQR line leaves out the hyperfine field of that order, which would split it."], "caution": "Some of these results are doubtful; see the notes after them.", "values": {"sites": {"Sr1": {"Vzz_1e21_V_per_m2": -6.44, "asymmetry": 0.05, "isotope": "87Sr", "quadrupole_coupling_size_MHz": 47.5, "highest_NQR_line_MHz": 7.91}, "Sr2": {"Vzz_1e21_V_per_m2": -4.3, "asymmetry": 0.31, "isotope": "87Sr", "quadrupole_coupling_size_MHz": 31.7, "highest_NQR_line_MHz": 5.24}, "Ge": {"Vzz_1e21_V_per_m2": 0.73, "asymmetry": 0.32, "isotope": "73Ge", "quadrupole_coupling_size_MHz": 3.46, "highest_NQR_line_MHz": 0.571}, "Bi": {"Vzz_1e21_V_per_m2": -9.29, "asymmetry": 0.55, "Vzz_axis": "at 74° to its shortest bond (to Sr)", "isotope": "209Bi", "quadrupole_coupling_size_MHz": 94.8, "highest_NQR_line_MHz": 15.4}}}, "structure": {"cell": {"a": 16.923, "b": 8.591, "c": 8.579}, "sites": [["Sr", "4a", 0, 0, 0], ["Sr", "16g", 0.1395, 0.1718, 0.3301], ["Ge", "8f", 0, 0.1017, 0.602], ["Bi", "8d", 0.1999, 0, 0]], "relaxed_in": "r²SCAN+rVV10", "starting_structure": "a calculated one from the Alexandria database"}, "ground_state": {"method": "r²SCAN+rVV10", "program": "dft", "energy_above_hull_meV_per_atom": 75, "magnetic_order": "antiferromagnetic"}, "notes_on_the_results": {"notes": ["By Löwdin's projections, Bi's p orbital along the axis of Vzz holds 1.34 electrons, and the two across it 1.31 each on average. These counts move charge from anions to cations, so they compare only between sites with like neighbours, and to about 0.03 electron. In our tests an imbalance of under 0.2 electron followed the gradient poorly.", "At Sr1, Sr2 and Ge, a coarser mesh of k-points may change the gradient by up to a quarter, or by 0.04 × 10²¹ V/m² where it is small.", "The remaining notes are on the crystal's structure and ground state.", "DFT often gives a metal weak moments that the real one lacks, so this one's may not be real.", "The ground state's bands, in r²SCAN+rVV10, touch or overlap only slightly, and that functional can close a real gap.", "Spin–orbit coupling takes the ground state's density of states at the Fermi level from 0.15 to 0.24 per eV per atom."]}, "run_times": {"this_property": ["r²SCAN+rVV10 single point with electric field gradients (36 atoms, 90 k-points, spin-polarised, 800 eV cutoff): 4.1 min on 32 vCPUs (AMD EPYC).", "r²SCAN+rVV10 single point with electric field gradients (36 atoms, 48 k-points, spin-polarised, 800 eV cutoff): 5.7 min on 16 vCPUs (AMD EPYC).", "r²SCAN+rVV10 single point (36 atoms, 64 k-points, spin-polarised): 6.8 min on 16 vCPUs (Intel Xeon).", "Together these used 5.5 vCPU-hours."]}}